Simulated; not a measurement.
{"formula": "MgSbS2I", "space_group": "C2/m", "property": "spin–orbit splittings at the band edges", "method": {"name": "r²SCAN with spin–orbit coupling", "program": "dft", "known_error": "In our tests on 11 semiconductors with no atom heavier than tellurium, r²SCAN's split-off energies were typically 5% under the measured ones (in Carrier and Wei, arXiv:cond-mat/0403409), while its gaps are usually too narrow, and its spin splittings have had only one test against measurement (Sakano et al., arXiv:1205.3005)."}, "notes": ["The bands, and so the gap, were made self-consistent with spin–orbit coupling, with no atom moved.", "The crystal has an inversion, which with time reversal keeps every level twofold, so no band's spins are split.", "Coordinates of k are in the reciprocal axes of the conventional cell.", "The remaining notes are on the crystal's structure and ground state.", "The gap in r²SCAN+rVV10 is typically 20 to 30% too narrow, by our tests.", "With spin–orbit coupling a gap in r²SCAN+rVV10 is usually too narrow, so it needn't be nearer the real one than the gap without."], "values": {"r²SCAN_gap_without_the_coupling_eV": 1.59, "r²SCAN_gap_with_the_coupling_eV": 1.43, "valence_top_at": "near k = (0.37, 0, 0.29)", "conduction_bottom_at": "near k = (0.58, 0, 0.08)", "valence_spin_splitting_meV": 0, "valence_spin_splitting_coefficient_α_eV_Å": 0, "conduction_spin_splitting_meV": 0, "conduction_spin_splitting_coefficient_α_eV_Å": 0}, "structure": {"cell": {"a": 13.038, "b": 3.94, "c": 9.802, "beta": 92.84}, "sites": [["Mg", "2a", 0, 0, 0], ["Mg", "2c", 0, 0, 0.5], ["Sb", "4i", 0.2993, 0, 0.183], ["S", "4i", 0.0741, 0, 0.7609], ["S", "4i", 0.3621, 0, 0.9504], ["I", "4i", 0.3627, 0, 0.579]], "relaxed_in": "r²SCAN+rVV10", "starting_structure": "a calculated one from the Alexandria database"}, "ground_state": {"method": "r²SCAN+rVV10", "program": "dft", "energy_above_hull_meV_per_atom": 32, "magnetic_order": "none"}, "notes_on_the_results": {"notes": ["Without the coupling, neither edge is a threefold level that lies clear of the other bands, so no split-off energy is given."]}, "run_times": {"this_property": ["r²SCAN single point, 2 runs (10 atoms): 11 s (40 k-points) and 22 s (160 k-points) on 4 vCPUs (Intel Xeon).", "r²SCAN single point with band energies (10 atoms, 40 k-points, bands at 99 k-points): 10 s on 16 vCPUs (Intel Xeon).", "r²SCAN single point with band energies, 3 runs (10 atoms, 40 k-points): from 10 s (bands at 10 k-points) to 16 s (bands at 28 k-points) on 4 vCPUs (Intel Xeon), summing to 38 s.", "r²SCAN+SOC single point with band energies (10 atoms, 40 k-points, with a search for the band edges over many further k-points): 18 s on 16 vCPUs (Intel Xeon).", "Together these used 12 vCPU-minutes."]}}